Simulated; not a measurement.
{"formula": "MgTaNi4", "space_group": "F-43m", "property": "electric field gradients and quadrupole couplings", "method": {"name": "r²SCAN", "program": "our DFT code", "known_error": "In our tests on 74 crystals, 83 quadrupole couplings of various elements lay typically 10% from the measured ones, and within 25% four times in five, though small ones can be far off."}, "notes": ["The gradients are for atoms at rest. Vzz is the tensor's principal value of largest size. A coupling is the size of eQVzz/h, for the isotope's tabulated quadrupole moment Q (Stone, IAEA, INDC(NDS)-0833, 2021).", "Spin–orbit coupling is left out, which can move the gradients at and beside Ta. In our tests it moved some heavy elements' by next to nothing, and Bi's in Bi₂Se₃ by over half.", "The gradient at Ni is less sure than the known error says. In our repeats of gradients over 0.3 × 10²¹ V/m² that passed our other checks, our DFT code's and VASP's sizes differed by over a quarter at 17 of 48 sites of Ni and 12 of 44 of Ir, against 4% of all others."], "values": {"sites": {"Mg": {"Vzz_1e21_V_per_m2": 0.0}, "Ta": {"Vzz_1e21_V_per_m2": 0.0}, "Ni": {"Vzz_1e21_V_per_m2": -4.12, "asymmetry": 0.0, "Vzz_axis": "along ⟨111⟩", "isotope": "61Ni", "quadrupole_coupling_size_MHz": 16.2, "highest_NQR_line_MHz": 8.08}}}, "structure": {"cell": {"a": 6.691}, "sites": [["Mg", "4a", 0, 0, 0], ["Ta", "4c", 0.25, 0.25, 0.25], ["Ni", "16e", 0.6251, 0.6251, 0.6251]], "relaxed_in": "r²SCAN", "starting_structure": "a calculated one from the Alexandria database"}, "ground_state": {"method": "r²SCAN", "program": "our DFT code", "energy_above_hull_meV_per_atom": 77, "magnetic_order": "none"}, "notes_on_the_results": {"notes": ["Among the atoms of Ni, Vzz lies along 4 different directions.", "By Löwdin's projections, Ni's d orbitals hold 8.86 electrons, and dxy + dx²−y² − (dxz + dyz)/2 − dz² is +0.01, with z along the axis of Vzz. These counts move charge from anions to cations, so they compare only between sites with like neighbours, and to about 0.03 electron. A positive imbalance makes Vzz more positive, but uneven p orbitals, which aren't counted, often outweigh it."]}, "run_times": {"this_property": ["Our DFT code, r²SCAN single point with electric field gradients, 2 runs (6 atoms): 10 s (14×14×14 k-mesh) and 41 s (17×17×17 k-mesh) on 4 vCPUs.", "Our DFT code, r²SCAN single point (6 atoms, 11×11×11 k-mesh): 7 s on 4 vCPUs (AMD EPYC).", "Together these used 3.9 vCPU-minutes."]}}